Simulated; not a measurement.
{"fragment": "SiH2Cl", "formula": "SiH2Cl", "covered_by": "CO*, 6 in the cell, or 6.2 a nm²", "face": "CsCl-type RuSi(110)", "about": "Part of a network of reactions for the thermal atomic layer deposition of RuSi on itself. The slab was cut from the crystal at rev-vdW-DF2's lattice (a = 2.931 Å), and is 6.3 Å thick, with its lowest 50% of atoms held and Ru and Si outermost. In rev-vdW-DF2 it had the lowest surface energy of 8 endings of 5 low-index faces that aren't polar, each in its smallest cell, at chemical potentials midway between those of the film's equilibria with its two neighbouring solids. In rev-vdW-DF2's tests of this slab with Cl, CO and an adatom, a finer k-mesh than the energies' moved an energy of adsorption by up to 0.03 eV (1.5%), a wider cell (where the site was the same) by 0.02 eV (1.1%), and more held layers by 0.04 eV (2.2%), where the percentages are of those energies' mean size. The film is taken to be this form of the crystal, though it may grow in another, or be amorphous.", "method": "Plane-wave PAW DFT in our DFT code. rev-vdW-DF2 made the structures and vibrations, from starts that learned potentials proposed, and r²SCAN+rVV10, optB88-vdW and RPBE are single points on those structures. optB88-vdW is close kin to rev-vdW-DF2, so their agreement shows little. RPBE has no dispersion, so it binds large fragments too weakly, to the slab and to each other. A star marks what is adsorbed. Energies are electronic, with no zero-point energy unless they say so. PET-MAD ran with D3 dispersion. The slab is Ru32Si32, with its lowest 32 atoms held, in a cell of 0.97 nm² by 22.5 Å, with a dipole correction. Its k-mesh is 2×2 shifted for structures and 3×3 for energies, which are extrapolated from a Gaussian smearing of 0.2 eV. Each energy had a search for lower electronic states. rev-vdW-DF2's also tested for a magnet, and the other methods have spin only where it found one. In a bond or a structure the slab's atoms are marked (s) and the layer's (l), and z is from the slab's highest atom under the layer alone. Atoms count as bonded within 1.22 times the sum of their covalent radii plus 0.1 Å, and hollows of different stacking aren't told apart. Wavenumbers are with the slab held still, so by the reduced mass the stretch of a bond to one of its atoms is too low, by up to about half where that atom is much the lighter. The layer is held still too, so the stretch of a heavy atom's bond to one of its light atoms can be several times too low. The layer's copies are spectators, and whatever the equation names is added to them. Every structure has that same count, which stay whole on the slab but are arranged anew, and its energy is taken against the layer alone, as its own search arranged it, which needn't be the lowest way. What is added can squeeze the spectators into the rest of a small cell, which can cost more than on a wide face at this coverage. Only a metal atom that is added, bare or in a complex, may bond to spectators, and not if one of its ligands is their like. Any other bond to one counts as another species, and so as another step. Whether such a layer would form, or last at a process's temperature, isn't tested here.", "the_layer_alone_in_rev-vdW-DF2": {"copies_by_their_bonds": {"C to 1 Ru": 6}}, "known_errors": ["Against 9 binding energies of H, O and small molecules on Ru, Rh and Ir, derived from measurements, the mean absolute error was 0.33 eV (29% of the mean size) in rev-vdW-DF2, 0.49 (43%) in r²SCAN+rVV10, 0.33 (29%) in optB88-vdW and 0.29 (25%) in RPBE. In rev-vdW-DF2, all of them were too strong. RPBE's error is mostly that of NH₃ and two alkanes, which it binds too weakly or not at all. In rev-vdW-DF2, 7 differences between them of over 0.2 eV (0.61 on average) were 25% off, and 100% had the right sign. So rev-vdW-DF2 missed our pass mark (0.2 eV and 25%, with differences under 50% off and 85% right in sign). Trends between faces are barely tested. No measured case had a halogen, a precursor or a large ligand, or was on Mo or a compound.", "That check is of clean faces. Among spectators only two values were checked, water's binding among O on Ru and CO's barrier to burning among O on Rh (with 0.44 of a layer, against the measured 0.5), and the mean absolute error was 0.18 eV (20% of the mean size) in rev-vdW-DF2, 0.33 (37%) in r²SCAN+rVV10, 0.18 (21%) in optB88-vdW and 0.27 (30%) in RPBE. These are too few for a pass.", "A lower arrangement may exist. A fragment that is no step's reactant has seldom had such a start.", "Of 161 random states and tops on covered faces, a search twice as long from another seed found one lower by over 0.1 eV for 29 (18%), by 1.12 eV at most, and only a higher one for 25. It found one for 1 of the 2 that had none.", "In 14 random cases with no spin in the narrower cells, VASP's r²SCAN+rVV10 gave the saddles' heights over their two ends within 0.008 eV of this program's on average (1.0% of their mean size), and 0.04 eV at worst."], "search": "The learned potential PET-MAD relaxed 72 starts, and then 32 changes to the lowest. Some were set aside, as it bonded to a spectator (14 starts). Another learned potential relaxed the lowest again. DFT relaxed 4 of the proposed structures.", "reaction": "SiH4(g) + HCl(g) → SiH2Cl* + 1.5 H2(g)", "its_energy_eV": {"covered": {"rev-vdW-DF2": -1.92, "r²SCAN+rVV10": -2.17, "optB88-vdW": -1.84, "RPBE": -0.82, "range": "1.35 eV, 80% of their mean size (0.33 eV without RPBE)", "signs": "agree"}, "clean": {"rev-vdW-DF2": -2.23, "r²SCAN+rVV10": -2.38, "optB88-vdW": -2.14, "RPBE": -1.51}}, "rise_from_the_clean_face_eV": {"rev-vdW-DF2": 0.31, "r²SCAN+rVV10": 0.21, "optB88-vdW": 0.3, "RPBE": 0.69, "range": "0.48 eV, 127% of their mean size (0.10 eV without RPBE)", "signs": "agree"}, "in_rev-vdW-DF2": {"bonded": "Si to 2 Ru and 1 Si; H to 1 Ru", "bonded_on_the_clean_face": "Si to 2 Ru; H to 1 Ru", "bonds_to_the_slab_Å": {"Si1–Ru(s)": [2.38, 2.65], "Si1–Si(s)": [2.9], "H2–Ru(s)": [1.77]}, "own_bonds_Å": {"Si1–H2": 1.67, "Si1–H3": 1.5, "Si1–Cl4": 2.09}, "bader_charge_e": 0.06, "bader_charges_e": {"Si1": 1.9, "H2": -0.49, "H3": -0.62, "Cl4": -0.73}, "work_function_eV": {"the_layer_alone": 5.67, "with_it": 5.68}, "wavenumbers_cm-1": "58 73 135 193 290 446 500 633 789 1275 1461 2114", "to_the_nearest_spectators_Å": ["H2–C(l) 2.87", "Cl4–C(l) 3.53", "Cl4–C(l) 3.60"], "structure_Å": "Si1 0.00 0.00 1.91; H2 -0.91 -1.38 1.65; H3 -0.99 0.67 2.80; Cl4 1.38 -0.80 3.26; Si(s) -1.71 1.09 -0.16; Ru(s) -0.89 -1.46 -0.12; Ru(s) 0.73 0.86 -0.18; C(l) -2.51 -3.76 1.90; C(l) 4.55 -1.44 1.84; C(l) 2.77 -3.81 1.86"}, "run_times": ["a search for a fragment's layers with the learned potential PET-MAD (92 atoms): 1,372 s on 16 vCPUs (AMD EPYC).", "anneals by molecular dynamics, and relaxations with a learned potential, and not DFT (76 atoms): 104 s on one shared H100.", "relaxations with a learned potential, and not DFT, 2 runs (76 to 80 atoms): 1 s each on one shared H100.", "rev-vdW-DF2 relaxation of a slab in our DFT code, 9 runs (76 to 80 atoms): 76 to 304 s each on 16 vCPUs (AMD EPYC, Intel Xeon).", "rev-vdW-DF2 single point on a slab in our DFT code, with a search for lower electronic states, 3 runs (76 to 80 atoms): 23 to 244 s each on 16 vCPUs (AMD EPYC).", "a search for a fragment's poses with the learned potential PET-MAD (68 atoms): 106 s on 16 vCPUs (AMD EPYC).", "a search for a fragment's poses among spectators with the learned potential PET-MAD (80 atoms): 406 s on 16 vCPUs (Intel Xeon).", "r²SCAN+rVV10 single point on a slab in our DFT code, with a search for lower electronic states, 2 runs (76 to 80 atoms): 113 to 123 s each on 16 vCPUs (AMD EPYC).", "optB88-vdW single point on a slab in our DFT code, with a search for lower electronic states, 2 runs (76 to 80 atoms): 27 to 42 s each on 16 vCPUs (AMD EPYC).", "RPBE single point on a slab in our DFT code, with a search for lower electronic states, 2 runs (76 to 80 atoms): 30 to 31 s each on 16 vCPUs (AMD EPYC).", "rev-vdW-DF2 force constants of an adsorbate by finite differences in our DFT code (80 atoms): 242 s on 16 vCPUs (AMD EPYC)."]}